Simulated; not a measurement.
{"formula": "BaIrH5", "space_group": "Pna2_1", "property": "spin–orbit splittings at the band edges", "method": {"name": "r²SCAN with spin–orbit coupling", "program": "dft", "known_error": "In our tests on 11 semiconductors with no atom heavier than tellurium, r²SCAN's split-off energies were typically 5% under the measured ones (in Carrier and Wei, arXiv:cond-mat/0403409), while its gaps are usually too narrow, and its spin splittings have had only one test against measurement (Sakano et al., arXiv:1205.3005)."}, "notes": ["The bands, and so the gap, were made self-consistent with spin–orbit coupling, with no atom moved.", "Coordinates of k are in the reciprocal axes of the conventional cell.", "The remaining notes are on the crystal's structure and ground state.", "The gap in r²SCAN is typically 20 to 30% too narrow, by our tests.", "With spin–orbit coupling a gap in r²SCAN is usually too narrow, so it needn't be nearer the real one than the gap without."], "caution": "Some of these results are doubtful; see the notes after them.", "structure": {"cell": {"a": 9.578, "b": 6.847, "c": 4.934}, "sites": [["Ba", "4a", 0.1869, 0.1466, 0], ["Ir", "4a", 0.0433, 0.6474, 0.0088], ["H", "4a", 0.0208, 0.5554, 0.3375], ["H", "4a", 0.0783, 0.7885, 0.7541], ["H", "4a", 0.089, 0.8206, 0.2156], ["H", "4a", 0.1167, 0.2664, 0.5058], ["H", "4a", 0.2051, 0.551, 0.0027]], "relaxed_in": "r²SCAN", "starting_structure": "a guess, made by putting other elements into another crystal's structure, and relaxing or resizing it with learned potentials"}, "values": {"r²SCAN_gap_without_the_coupling_eV": 2.75, "r²SCAN_gap_with_the_coupling_eV": 2.53, "valence_top_at": "near k = (0.17, 0, 0)", "conduction_bottom_at": "near k = (0, 0, 0.38)", "valence_spin_splitting_meV": 10, "valence_spin_splitting_coefficient_α_eV_Å": 0.05, "conduction_spin_splitting_meV": 0}, "ground_state": {"method": "r²SCAN", "program": "dft", "energy_above_hull_meV_per_atom": 0, "magnetic_order": "none"}, "notes_on_the_results": {"notes": ["Without the coupling, the valence edge at Γ has three levels within 259 meV. With it, the second pair of levels there lies 80 meV lower than the first, and the third 427 meV lower. The closest fit to one threefold level has a split-off energy of 329 meV. That doesn't count as a value, since without the coupling another level lies only 42 meV beyond them, and may be among those pairs.", "Without the coupling, the conduction edge isn't a threefold level that lies clear of the other bands, so it gets no split-off energy.", "Spins at the valence edge: the band's two branches lie 10 meV apart. The edge lies 0.109 Å⁻¹ from Γ, where time reversal makes them meet, and 1.3 meV higher than the band there. Near Γ they part by 2αk, with a linear coefficient α of 0.05 eV Å along [1 0 0], under 0.05 along [0 1 0], and next to nothing at right angles to both. The spins keep mostly to one axis, along [0 1 0]. Their component along it makes up 97% of their squared length, with each direction of k weighted by its splitting squared. But the spin–orbit field that splits the branches keeps less to one axis than the spins do, since they follow it more fully along some axes than along others. The field's share, which is the largest α² over the sum of α² along α's three principal axes, is 59%, and counts as the overall share. Rashba's pattern makes up 33% of the spins' squared length, with the same weights.", "Spins at the conduction edge: the band's two branches lie within 1 meV of each other. The edge lies 0.159 Å⁻¹ from the zone-boundary point k = (0, 0, 0.5), where time reversal makes them meet, and 152 meV lower than the band there. That is more than the splitting, so the edge has been moved by something else, and no linear coefficient describes it."]}, "run_times": {"this_property": ["r²SCAN+SOC single point with band energies (28 atoms, 36 k-points, with a search for the band edges over many further k-points): 72 s on 16 vCPUs (Intel Xeon)."]}}